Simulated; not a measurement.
{"molecule": "Hf(iPr)(NMe2)3", "what": "How tris(dimethylamido)(isopropyl)hafnium ionises, takes up an electron and breaks into ions, in the gas", "formula": "C9H25HfN3", "ligands": {"iPr": "isopropyl", "NMe2": "dimethylamido"}, "about": "Each species is calculated as one molecule in vacuum, in its lowest form found. Molecules are chosen to fill series, and some have never been made.", "series": ["The ions of Hf(NMe2)3X, in the gas", "The ions of Hf(iPr)X3, in the gas", "Ions by the loss of X from Hf(NMe2)3X, in the gas", "Ions by the loss of iPr from Hf(iPr)X3, in the gas", "Ions by the loss of NMe2 from Hf(NMe2)3X, in the gas", "Ions by the loss of X from Hf(iPr)X3, in the gas"], "method": {"program": "PySCF 2.15.1, with density fitting. Our own code converges most of its orbitals, by direct minimisation, moves the atoms, and does some of its sums in a faster order.", "structures": "Relaxed in ωB97X-D3(BJ) and def2-TZVP (def2-SVP on C and H past 12 atoms), with core potentials beyond Kr, and with diffuse s and p functions for an anion. Differences of its forces gave the harmonic vibrations. Hirshfeld's charges and spins rest on spherical, spin-restricted Hartree–Fock atoms in their ground configurations, with fractional fillings.", "search": "A neutral's shapes, conformers and spins were searched with the learned potential OrbMol-v2, and then with DFT. Each ion was relaxed in its likely spins, first in def2-SVP, from the neutral's structure, from forms that the potential proposed and, with up to 8 atoms, from stretched and bent ones. NMe2⁺ also started with a hydrogen moved on to the radical's N, O or S. An ion is given in the lowest form that any start reached, even if its bonds changed. Other isomers weren't searched for, and may lie lower.", "energies": "Differences of single points on those structures, with all electrons and scalar relativity (X2C), in x2c-TZVPPall with diffuse s, p and d functions (on H, x2c-TZVPall with a diffuse s). Each electronic state is the lowest found in ωB97X-D3(BJ), and the other methods start from it. Open shells are unrestricted, and so is a singlet where that was found to lower it. The main method is ωB97M-V, whose VV10 term is added after convergence, and B2GP-PLYP is a double hybrid. Each species has the spin that is lowest in ωB97M-V, unless all three other functionals put another lower. PBE0, and r²SCAN more so, tend to spread a hole or an extra electron too widely, which makes such ions too stable. An anion counts only if it holds its electron, in ωB97M-V and at its own structure, since the energy of one that doesn't depends on the basis.", "shared_terms": "Every method's value includes the same spin–orbit shift, from two-component X2C with Boettger's screening, in a split-valence basis, with 30% exact and 70% non-collinear Slater exchange, whose spin part is scaled where a transition metal's spin would otherwise change. In tests that scaling itself lowered a state by up to 0.14 eV (2% of an ionisation energy), and which states had it isn't recorded. The shift can also miss much of a degenerate level's lowering, which matters most in small radicals of heavy metals. Adiabatic values and thresholds are for 0 K, with the same unscaled zero-point energies. Vertical ones have none. An affinity is positive where the anion lies below the neutral.", "neutrals_whose_search_was_refined_in_PBE0-D3(BJ)_in_dft": ["Hf(iPr)(NMe2)3", "Hf(NMe2)3", "iPr", "NMe2"]}, "checks_against_measurements": ["On 24 measured vertical ionisation energies of transition metals' compounds (d⁰ and d¹⁰ halides and oxides, metallocenes and two carbonyls), ωB97M-V is off by a mean of 0.22 eV (2.3%), which passes the limit of 5% that was set beforehand, as do its trends. It had no case like this one, so this counts as unchecked.", "On 23 measured adiabatic ionisation energies of transition metals' compounds (small oxides, carbonyls, Cp compounds and three monofluorides), ωB97M-V is off by a mean of 0.22 eV (2.9%), which passes the limit of 5% that was set beforehand, as do its trends. It had no case like this one, so this counts as unchecked.", "On 36 measured adiabatic electron affinities of transition metals' compounds (mostly oxides and carbonyls, with only two halides), ωB97M-V is off by a mean of 0.20 eV (9.8%), which passes the limit of 12% that was set beforehand, as do its trends. It had no case like this one, so this counts as unchecked.", "On 14 measured vertical detachment energies (two thirds of them of metal halides' closed-shell anions), ωB97M-V is off by a mean of 0.13 eV (2.7%), but that is too few to judge. It gave no value for 1 more. Its mean signed error is -2.0%, and its largest is 0.22 eV. Its differences between related molecules are 17% off, and 5 of the 5 that are clearly not zero have the right sign. The other methods' mean errors are PBE0-D3(BJ) 11.1% on 14, r²SCAN-D4 15.0% on 14, B2GP-PLYP-D3(BJ) 5.4% on 14, CCSD(T) 1.2% on 14.", "On 16 measured thresholds of dissociative ionisation (of halomethanes, three hydrides and three carbonyls), ωB97M-V is off by a mean of 0.25 eV (2.1%), which passes the limit of 3% that was set beforehand, as do its trends. It had no case like this one, so this counts as unchecked.", "Vertical affinities and the other thresholds have no check of their own."], "check_of_the_search": "120 of these molecules, of up to 25 atoms, were drawn at random and calculated again from other starts, with twice the search. Of 63 main-group ones, 59 kept their ionisation energies and adiabatic affinity within 0.05 eV (about 0.5% of an ionisation energy), and in 1 a value changed by over 0.2 eV or only one search found the ion. Of 57 with a transition metal, 54 kept their ionisation energies and adiabatic affinity within 0.05 eV (about 0.5% of an ionisation energy), and in none a value changed by over 0.2 eV or only one search found the ion.", "check_in_a_second_code": "Psi4 1.11 repeated ωB97M-V's single points for 56 small molecules drawn at random, from its own first guess and with no search for the electronic state. Of 99 adiabatic ionisation energies and affinities, 88 agree within 0.02 eV (about 0.2% of an ionisation energy, or 1% of an affinity), and 9 differ by over 0.1 eV. In 8 of those Psi4's total energies are the higher, as they would be if it stopped in a higher state. The median difference is 0.3 meV. ", "ionisation": {"vertical_ionisation_energy": {"eV": {"ωB97M-V": 7.73, "PBE0-D3(BJ)": 7.2, "r²SCAN-D4": 6.85, "B2GP-PLYP-D3(BJ)": 7.57}, "agreement": "They agree on its sign, and span 0.88 eV (11% of ωB97M-V's).", "of_which_eV": {"spin–orbit": 0.0}}, "adiabatic_ionisation_energy": {"eV": {"ωB97M-V": 6.95, "PBE0-D3(BJ)": 6.76, "r²SCAN-D4": 6.61, "B2GP-PLYP-D3(BJ)": 6.84}, "agreement": "They agree on its sign, and span 0.34 eV (5% of ωB97M-V's).", "of_which_eV": {"zero-point": 0.01, "spin–orbit": -0.01}}, "the_ion's_relaxation_from_the_neutral's_structure_in_ωB97M-V_eV": -0.78, "the_orbital_that_is_emptied_in_ωB97M-V": {"percent_on": {"C 2p": 54, "H 1s": 16, "N 2p": 14, "Hf 5d": 7}, "rms_radius_Å": 2.0, "without_that_electron_it_is_a": "doublet"}}, "attachment": {"adiabatic_electron_affinity": {"eV": {"ωB97M-V": -0.69, "PBE0-D3(BJ)": -0.56, "r²SCAN-D4": -0.48, "B2GP-PLYP-D3(BJ)": -0.7}, "agreement": "They agree on its sign, and span 0.22 eV (32% of ωB97M-V's).", "of_which_eV": {"zero-point": 0.14, "spin–orbit": -0.03}}, "anion's_vertical_detachment_energy": {"eV": {"ωB97M-V": 0.26, "PBE0-D3(BJ)": 0.37, "r²SCAN-D4": 0.46, "B2GP-PLYP-D3(BJ)": 0.24}, "agreement": "They agree on its sign, and span 0.22 eV (85% of ωB97M-V's).", "of_which_eV": {"spin–orbit": 0.0}}, "the_extra_electron's_orbital_in_the_relaxed_anion_in_ωB97M-V": {"percent_on": {"Hf 5d": 66, "Hf 6s": 16, "C 2p": 5, "beyond the free atoms' filled and partly filled shells": 7}, "rms_radius_Å": 2.1, "without_that_electron_it_is_a": "singlet"}, "notes": ["At the neutral's structure, Hf(iPr)(NMe2)3⁻ isn't bound in these calculations, so no vertical affinity is given.", "In ωB97M-V the anion lies above the neutral and a free electron, so it's at best metastable."]}, "breaking": {"a_threshold_is": "The least energy that an electron has to bring, for two parts at rest in their lowest forms. An ion can appear later than that, since no barrier or rate of breaking is calculated, and attachment happens only at the molecule's resonances, which aren't calculated either. A negative threshold means that the step gives out energy. To break a bond into neutrals or an ion pair, an electron usually has to excite the molecule first, which can take several eV more than the energy given. Only the breaks that are listed were calculated, and another, such as one within a ligand or the loss of H2 or HX, may need less.", "breaks": [{"parts": [{"species": "Hf(NMe2)3", "name": "tris(dimethylamido)hafnium", "spins": {"Hf(NMe2)3": "doublet", "Hf(NMe2)3⁺": "singlet", "Hf(NMe2)3⁻": "singlet"}, "in_ωB97M-V_eV": {"adiabatic ionisation energy": 5.23, "adiabatic electron affinity": 0.11}}, {"species": "iPr", "name": "isopropyl radical", "spins": {"iPr": "doublet", "iPr⁺": "singlet", "iPr⁻": "singlet"}, "in_ωB97M-V_eV": {"adiabatic ionisation energy": 7.24, "adiabatic electron affinity": -0.29}}], "thresholds": [{"bond dissociation energy at 0 K": "Hf(iPr)(NMe2)3 → Hf(NMe2)3 + iPr", "eV": {"ωB97M-V": 3.12, "PBE0-D3(BJ)": 2.9, "r²SCAN-D4": 2.75, "B2GP-PLYP-D3(BJ)": 3.08}, "agreement": "They agree on its sign, and span 0.37 eV (12% of ωB97M-V's).", "of_which_eV": {"zero-point": -0.12, "spin–orbit": 0.04}}, {"dissociative ionisation": "e⁻ + Hf(iPr)(NMe2)3 → Hf(NMe2)3⁺ + iPr + 2 e⁻", "eV": {"ωB97M-V": 8.35, "PBE0-D3(BJ)": 8.14, "r²SCAN-D4": 8.0, "B2GP-PLYP-D3(BJ)": 8.25}, "agreement": "They agree on its sign, and span 0.35 eV (4% of ωB97M-V's).", "of_which_eV": {"zero-point": -0.05, "spin–orbit": 0.01}, "dissociation_energy_of_Hf(iPr)(NMe2)3⁺_into_these_in_ωB97M-V_eV": 1.4}, {"dissociative ionisation": "e⁻ + Hf(iPr)(NMe2)3 → Hf(NMe2)3 + iPr⁺ + 2 e⁻", "eV": {"ωB97M-V": 10.36, "PBE0-D3(BJ)": 10.27, "r²SCAN-D4": 10.17, "B2GP-PLYP-D3(BJ)": 10.41}, "agreement": "They agree on its sign, and span 0.24 eV (2% of ωB97M-V's).", "of_which_eV": {"zero-point": -0.11, "spin–orbit": 0.04}, "dissociation_energy_of_Hf(iPr)(NMe2)3⁺_into_these_in_ωB97M-V_eV": 3.41}, {"dissociative attachment": "e⁻ + Hf(iPr)(NMe2)3 → Hf(NMe2)3⁻ + iPr", "eV": {"ωB97M-V": 3.0, "PBE0-D3(BJ)": 2.8, "r²SCAN-D4": 2.67, "B2GP-PLYP-D3(BJ)": 2.87}, "agreement": "They agree on its sign, and span 0.33 eV (11% of ωB97M-V's).", "of_which_eV": {"zero-point": -0.21, "spin–orbit": 0.06}, "dissociation_energy_of_Hf(iPr)(NMe2)3⁻_into_these_in_ωB97M-V_eV": 2.32}, {"dissociative attachment": "e⁻ + Hf(iPr)(NMe2)3 → Hf(NMe2)3 + iPr⁻", "eV": {"ωB97M-V": 3.41, "PBE0-D3(BJ)": 3.31, "r²SCAN-D4": 3.17, "B2GP-PLYP-D3(BJ)": 3.43}, "agreement": "They agree on its sign, and span 0.26 eV (8% of ωB97M-V's).", "of_which_eV": {"zero-point": -0.17, "spin–orbit": 0.04}, "dissociation_energy_of_Hf(iPr)(NMe2)3⁻_into_these_in_ωB97M-V_eV": 2.72}, {"ion pair": "e⁻ + Hf(iPr)(NMe2)3 → Hf(NMe2)3⁺ + iPr⁻ + e⁻", "eV": {"ωB97M-V": 8.64, "PBE0-D3(BJ)": 8.54, "r²SCAN-D4": 8.42, "B2GP-PLYP-D3(BJ)": 8.59}, "agreement": "They agree on its sign, and span 0.22 eV (3% of ωB97M-V's).", "of_which_eV": {"zero-point": -0.1, "spin–orbit": 0.01}}]}, {"parts": [{"species": "Hf(iPr)(NMe2)2", "name": "bis(dimethylamido)(isopropyl)hafnium", "spins": {"Hf(iPr)(NMe2)2": "doublet", "Hf(iPr)(NMe2)2⁺": "singlet", "Hf(iPr)(NMe2)2⁻": "singlet"}, "in_ωB97M-V_eV": {"adiabatic ionisation energy, to Hf(iPr)(NMe2)2⁺ (rearranged)": 5.22, "adiabatic electron affinity": 0.2}, "notes": ["Hf(iPr)(NMe2)2⁺ has 1 new Hf–C contact at a bonding distance (2.51 Å) and 1 new Hf–H contact at a bonding distance (2.18 Å).", "In the search's def2-SVP, the lowest form with the neutral's bonds is a triplet 2.3 eV higher, which may not be a minimum."]}, {"species": "NMe2", "name": "dimethylaminyl radical", "spins": {"NMe2": "doublet", "NMe2⁺": "singlet", "NMe2⁻": "singlet"}, "in_ωB97M-V_eV": {"adiabatic ionisation energy, to NMe2⁺ (rearranged)": 5.76, "adiabatic electron affinity": 0.47}, "notes": ["NMe2⁺ has 1 stretched or broken C–H bond (1.97 Å) and 1 new N–H contact at a bonding distance (1.02 Å).", "In the search's def2-SVP, the lowest form with the neutral's bonds is a triplet 3.2 eV higher, which may not be a minimum."]}], "thresholds": [{"bond dissociation energy at 0 K": "Hf(iPr)(NMe2)3 → Hf(iPr)(NMe2)2 + NMe2", "eV": {"ωB97M-V": 4.32, "PBE0-D3(BJ)": 4.09, "r²SCAN-D4": 3.98, "B2GP-PLYP-D3(BJ)": 4.37}, "agreement": "They agree on its sign, and span 0.39 eV (9% of ωB97M-V's).", "of_which_eV": {"zero-point": -0.14, "spin–orbit": 0.05}}, {"dissociative ionisation": "e⁻ + Hf(iPr)(NMe2)3 → Hf(iPr)(NMe2)2⁺ (rearranged) + NMe2 + 2 e⁻", "eV": {"ωB97M-V": 9.54, "PBE0-D3(BJ)": 9.33, "r²SCAN-D4": 9.28, "B2GP-PLYP-D3(BJ)": 9.56}, "agreement": "They agree on its sign, and span 0.28 eV (3% of ωB97M-V's).", "of_which_eV": {"zero-point": -0.08, "spin–orbit": 0.04}, "dissociation_energy_of_Hf(iPr)(NMe2)3⁺_into_these_in_ωB97M-V_eV": 2.59}, {"dissociative ionisation": "e⁻ + Hf(iPr)(NMe2)3 → Hf(iPr)(NMe2)2 + NMe2⁺ (rearranged) + 2 e⁻", "eV": {"ωB97M-V": 10.08, "PBE0-D3(BJ)": 9.98, "r²SCAN-D4": 9.98, "B2GP-PLYP-D3(BJ)": 10.1}, "agreement": "They agree on its sign, and span 0.12 eV (1% of ωB97M-V's).", "of_which_eV": {"zero-point": 0.01, "spin–orbit": 0.05}, "dissociation_energy_of_Hf(iPr)(NMe2)3⁺_into_these_in_ωB97M-V_eV": 3.12}, {"dissociative attachment": "e⁻ + Hf(iPr)(NMe2)3 → Hf(iPr)(NMe2)2⁻ + NMe2", "eV": {"ωB97M-V": 4.12, "PBE0-D3(BJ)": 3.94, "r²SCAN-D4": 3.86, "B2GP-PLYP-D3(BJ)": 4.12}, "agreement": "They agree on its sign, and span 0.26 eV (6% of ωB97M-V's).", "of_which_eV": {"zero-point": -0.22, "spin–orbit": 0.04}, "dissociation_energy_of_Hf(iPr)(NMe2)3⁻_into_these_in_ωB97M-V_eV": 3.43}, {"dissociative attachment": "e⁻ + Hf(iPr)(NMe2)3 → Hf(iPr)(NMe2)2 + NMe2⁻", "eV": {"ωB97M-V": 3.86, "PBE0-D3(BJ)": 3.69, "r²SCAN-D4": 3.58, "B2GP-PLYP-D3(BJ)": 3.9}, "agreement": "They agree on its sign, and span 0.32 eV (8% of ωB97M-V's).", "of_which_eV": {"zero-point": -0.21, "spin–orbit": 0.05}, "dissociation_energy_of_Hf(iPr)(NMe2)3⁻_into_these_in_ωB97M-V_eV": 3.17}, {"ion pair": "e⁻ + Hf(iPr)(NMe2)3 → Hf(iPr)(NMe2)2⁺ (rearranged) + NMe2⁻ + e⁻", "eV": {"ωB97M-V": 9.08, "PBE0-D3(BJ)": 8.93, "r²SCAN-D4": 8.88, "B2GP-PLYP-D3(BJ)": 9.09}, "agreement": "They agree on its sign, and span 0.21 eV (2% of ωB97M-V's).", "of_which_eV": {"zero-point": -0.16, "spin–orbit": 0.04}}]}], "notes": ["In ωB97M-V the lowest dissociative ionisation here is e⁻ + Hf(iPr)(NMe2)3 → Hf(NMe2)3⁺ + iPr + 2 e⁻, at 8.35 eV. It's the lowest in the other methods too.", "In ωB97M-V the lowest dissociative attachment here is e⁻ + Hf(iPr)(NMe2)3 → Hf(NMe2)3⁻ + iPr, at 3.00 eV. It's the lowest in the other methods too."]}, "structures": [{"species": "Hf(iPr)(NMe2)3", "spin": "singlet", "in_ωB97X-D3(BJ)": {"parts": [{"part": "Hf", "count": 1, "Hirshfeld_charge_e": 0.68}, {"part": "iPr", "count": 1, "distances_Å": {"Hf–C": 2.263}, "Hirshfeld_charge_e": -0.23}, {"part": "NMe2", "count": 3, "distances_Å": {"Hf–N": 2.035}, "Hirshfeld_charge_e": -0.15}], "angles_degrees": {"C–Hf–N": [105, 107, 108], "N–Hf–N": [112, 113]}, "zero_point_energy_eV": 9.203, "atoms_Å": "Hf 0.000 0.000 0.000; C 0.126 -2.493 -2.010; C 1.014 -1.761 -0.995; C 2.349 -1.347 -1.632; H 0.651 -3.339 -2.496; H -0.199 -1.818 -2.824; H -0.784 -2.905 -1.545; H 1.241 -2.470 -0.172; H 3.013 -0.835 -0.914; H 2.911 -2.213 -2.033; H 2.193 -0.658 -2.481; C 1.533 -0.484 2.426; N 1.283 0.579 1.470; C 2.040 1.780 1.736; H 1.264 -0.191 3.461; H 2.592 -0.806 2.429; H 0.929 -1.380 2.180; H 3.132 1.596 1.705; H 1.807 2.554 0.987; H 1.806 2.202 2.733; C -2.244 -0.876 2.104; N -1.762 -0.689 0.754; C -2.732 -1.064 -0.257; H -1.477 -0.569 2.832; H -2.501 -1.935 2.308; H -3.152 -0.273 2.304; H -2.319 -0.908 -1.272; H -3.661 -0.463 -0.190; H -3.016 -2.132 -0.191; C 0.972 2.014 -1.905; N -0.269 1.439 -1.420; C -1.441 2.013 -2.041; H 1.117 1.846 -2.990; H 1.025 3.106 -1.722; H 1.841 1.559 -1.393; H -1.449 1.850 -3.138; H -2.357 1.564 -1.628; H -1.501 3.107 -1.872"}}, {"species": "Hf(iPr)(NMe2)3⁺", "spin": "doublet", "⟨S²⟩_in_ωB97M-V": 0.75, "starts_relaxed": {"by the learned potential": 36, "by DFT": 3}, "in_ωB97X-D3(BJ)": {"parts": [{"part": "Hf", "count": 1, "Hirshfeld_charge_e": 0.71, "Hirshfeld_spin": 0.14}, {"part": "iPr", "count": 1, "distances_Å": {"Hf–C": 2.5}, "Hirshfeld_charge_e": 0.38, "Hirshfeld_spin": 0.83}, {"part": "NMe2", "count": 3, "distances_Å": {"Hf–N": 1.995}, "Hirshfeld_charge_e": -0.02, "Hirshfeld_spin": 0.01}], "angles_degrees": {"C–Hf–N": [104, 106, 109], "N–Hf–N": [112, 113]}, "zero_point_energy_eV": 9.216, "atoms_Å": "Hf 0.000 0.000 0.000; C 0.264 -2.458 -1.938; C 1.283 -1.900 -0.997; C 2.469 -1.149 -1.511; H 0.736 -3.273 -2.526; H -0.077 -1.714 -2.677; H -0.599 -2.898 -1.419; H 1.399 -2.408 -0.025; H 2.962 -0.544 -0.732; H 3.228 -1.884 -1.852; H 2.225 -0.520 -2.381; C 1.403 -0.301 2.442; N 1.206 0.720 1.417; C 1.881 1.971 1.715; H 1.024 0.020 3.428; H 2.469 -0.569 2.551; H 0.859 -1.233 2.182; H 2.975 1.832 1.781; H 1.673 2.717 0.935; H 1.535 2.386 2.678; C -2.139 -1.042 2.133; N -1.651 -0.806 0.783; C -2.638 -1.138 -0.240; H -1.385 -0.743 2.875; H -2.378 -2.109 2.290; H -3.054 -0.457 2.328; H -2.240 -0.935 -1.253; H -3.560 -0.542 -0.130; H -2.913 -2.208 -0.208; C -1.589 1.820 -2.121; N -0.402 1.338 -1.432; C 0.798 2.091 -1.789; H -1.760 2.889 -1.907; H -1.489 1.707 -3.216; H -2.480 1.265 -1.796; H 0.692 3.165 -1.555; H 1.679 1.725 -1.227; H 1.035 1.995 -2.864"}}, {"species": "Hf(iPr)(NMe2)3⁻", "spin": "doublet", "⟨S²⟩_in_ωB97M-V": 0.75, "starts_relaxed": {"by the learned potential": 36, "by DFT": 3}, "in_ωB97X-D3(BJ)": {"parts": [{"part": "Hf", "count": 1, "Hirshfeld_charge_e": 0.51, "Hirshfeld_spin": 0.67}, {"part": "iPr", "count": 1, "distances_Å": {"Hf–C": 2.302}, "Hirshfeld_charge_e": -0.37, "Hirshfeld_spin": 0.05}, {"part": "NMe2", "count": 2, "distances_Å": {"Hf–N": 2.112}, "Hirshfeld_charge_e": -0.39, "Hirshfeld_spin": 0.11}, {"part": "NMe2", "count": 1, "distances_Å": {"Hf–N": 2.111}, "Hirshfeld_charge_e": -0.35, "Hirshfeld_spin": 0.06}], "angles_degrees": {"C–Hf–N": [95, 97, 121], "N–Hf–N": [97, 105, 145]}, "zero_point_energy_eV": 9.059, "atoms_Å": "Hf 0.000 0.000 0.000; C -0.113 -2.322 -2.303; C 0.825 -1.760 -1.233; C 2.125 -1.242 -1.862; H 0.339 -3.151 -2.892; H -0.399 -1.539 -3.029; H -1.053 -2.710 -1.868; H 1.088 -2.578 -0.530; H 2.827 -0.869 -1.094; H 2.665 -2.014 -2.454; H 1.924 -0.399 -2.550; C 1.120 -1.475 2.257; N 1.388 -0.234 1.574; C 2.517 0.453 2.127; H 0.909 -1.335 3.343; H 1.956 -2.208 2.178; H 0.229 -1.974 1.829; H 3.460 -0.140 2.052; H 2.677 1.403 1.593; H 2.386 0.693 3.210; C -2.604 1.071 1.267; N -1.890 -0.132 0.930; C -2.635 -1.320 1.229; H -2.002 1.960 1.003; H -2.843 1.147 2.354; H -3.572 1.162 0.721; H -2.064 -2.218 0.932; H -3.610 -1.366 0.687; H -2.875 -1.426 2.313; C 0.064 2.292 -2.313; N -0.588 1.202 -1.643; C -1.841 0.872 -2.281; H 0.301 2.059 -3.379; H -0.558 3.219 -2.328; H 1.010 2.538 -1.804; H -1.717 0.575 -3.349; H -2.333 0.032 -1.762; H -2.558 1.726 -2.273"}}], "run_times": ["ωB97X-D3(BJ) relaxations of a neutral species, with its vibrations, and its single points in four functionals and with spin–orbit coupling, and its ions at that structure, its Hartree–Fock orbitals and its dipole in small fields, in PySCF, 3 runs (28 to 38 atoms): 3,150 to 4,254 s each on 16 vCPUs (AMD EPYC, Intel Xeon).", "search over the ions' shapes, conformers and spins, with the learned potential OrbMol-v2, 5 runs (9 to 38 atoms): 55 to 483 s each on 4 vCPUs (AMD EPYC).", "ωB97X-D3(BJ) relaxations of a cation, with its vibrations, and its single points in four functionals and with spin–orbit coupling, in PySCF, 3 runs (28 to 38 atoms): 1,725 to 5,397 s each on 16 vCPUs (AMD EPYC).", "ωB97X-D3(BJ) relaxations of an anion, with its vibrations, and its single points in four functionals and with spin–orbit coupling, in PySCF, 3 runs (28 to 38 atoms): 2,866 to 6,584 s each on 16 vCPUs (AMD EPYC, Intel Xeon).", "ωB97X-D3(BJ) relaxations of a neutral species, with its vibrations, and its single points in four functionals and with spin–orbit coupling, and its ions at that structure, its Hartree–Fock orbitals and its dipole in small fields, in PySCF, 2 runs (9 to 10 atoms): 272 to 333 s each on 4 vCPUs (AMD EPYC).", "ωB97X-D3(BJ) relaxations of a cation, with its vibrations, and its single points in four functionals and with spin–orbit coupling, in PySCF, 2 runs (9 to 10 atoms): 163 to 185 s each on 4 vCPUs (AMD EPYC, Intel Xeon).", "ωB97X-D3(BJ) relaxations of an anion, with its vibrations, and its single points in four functionals and with spin–orbit coupling, in PySCF, 2 runs (9 to 10 atoms): 236 to 250 s each on 4 vCPUs (AMD EPYC).", "search over shapes, conformers and spins, with the learned potential OrbMol-v2 (29 atoms): 117 s on 4 vCPUs (AMD EPYC)."]}